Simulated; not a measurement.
{"formula": "Rh2CuZn", "space_group": "C2/m", "property": "optical response and colour of a metal", "method": {"name": "r²SCAN", "program": "dft", "known_error": "In our tests on 21 metals, its reflectance near 633 nm missed the measured one by 4 percentage points in the median, but by 19 to 28 in copper, TiN and AuAl₂, and in an earlier test by 38 in VN."}, "notes": ["The spectrum is that of independent particles, without local fields or spin–orbit coupling. The free electrons' damping isn't calculated, but taken as 0.1 eV. The transitions between bands are smeared by 0.1 eV, and their lifetimes, which would smooth peaks and dips, are left out.", "A reflectance is a flat surface's at normal incidence, and the colour is that of its mirror reflection in daylight. They and ε are means over polarisations. The film is free-standing and has that mean ε, and the sunlight is AM1.5G. The sphere is far smaller than the wavelength, and a value for a range is a mean over photon energy.", "r²SCAN puts the filled d bands of Cu too high, so any transitions from them begin too low, in a true metal by some tenths of an eV.", "The lowest plasmon is taken as the first energy at which ε₁ rises through zero with an ε₂ under 2, or under 5 if that zero is sharp. The strongest peak of energy loss can lie far higher. Over 8 eV ε₁ often grazes zero, so the plasmon can be many eV wide, and another zero could have counted. Its energy hasn't been tested against measurement."], "values": {"unscreened_plasma_energy_of_free_electrons_eV": 5.91, "least_unscreened_plasma_energy_over_polarisations_eV": 4.35, "polarisation_of_plasmon_and_onset": "in the direction in which the crystal conducts best", "lowest_plasmon_eV": 21.78, "interband_onset_eV": null, "reflectance_percent": {"450 nm": 59, "550 nm": 66, "633 nm": 68, "650 nm": 69}, "permittivity_at_633_nm": {"ε1": -12, "ε2": 21}, "interband_ε2": {"0.5 eV": 72, "0.75 eV": 51, "1 eV": 55, "1.25 eV": 43, "1.5 eV": 29, "2 eV": 20, "3 eV": 12, "5 eV": 5.9}, "plasmonic_quality_−ε1/ε2_at_633_nm": 0.58, "colour_CIELAB": {"L*": 85, "a*": 0, "b*": 6, "C*": 6}, "sunlight_absorbed_by_an_opaque_piece_percent": 29, "daylight_through_a_10_nm_film_percent": 22, "width_of_hyperbolic_range_eV": 0.0, "absorption_of_a_small_sphere_in_water_um2_per_um3": {"400 to 700 nm": 16, "700 to 1350 nm": 3.2}, "mean_interband_ε2_from_800_to_2500_nm": 48}, "structure": {"cell": {"a": 8.537, "b": 2.701, "c": 4.652, "beta": 100.8}, "sites": [["Rh", "4i", 0.2489, 0, 0.7519], ["Cu", "2a", 0, 0, 0], ["Zn", "2d", 0, 0.5, 0.5]], "relaxed_in": "r²SCAN", "starting_structure": "a calculated one from the Alexandria database"}, "ground_state": {"method": "r²SCAN", "program": "dft", "energy_above_hull_meV_per_atom": 80, "magnetic_order": "none"}, "notes_on_the_results": {"notes": ["The free electrons' plasma energy is 5.91 eV (6.7 along b, 6.4 along c and 4.3 perpendicular to the bc plane). The plasmon is given for light polarised in the direction in which the crystal conducts best. That polarisation's ε₁ first rises through zero at 5.67 eV, but with an ε₂ of 5.2 that is too damped to count as a plasmon. The lowest zero that is sharp, or has little loss, is the plasmon at 21.78 eV.", "For light polarised in the direction in which the crystal conducts best, the ε₂ of the transitions between bands is already over 1 at 0.3 eV, the lowest energy that is looked at, so no onset is given. A clear window, in which it stays under 1 just above the plasmon, is looked for only where the plasmon lies under 5 eV.", "At 633 nm, depending on the polarisation, the reflectance runs from 66 to 70%, a contrast of 4 points.", "The absorption of a small sphere of it in water has no strong, clear peak between 0.5 and 5 eV, but rises to 85 μm² per μm³ by 5 eV. The sphere's plasmon needs ε₁ near −3.5 and a small ε₂.", "From 5.67 eV to 6.31 eV, ε₁ is negative for one polarisation and positive for another. But to count as hyperbolic it has to be larger in size than ε₂ in both, and no such range is 0.05 eV wide. Within that stretch it comes nearest at 6.16 eV, where ε is −1.7 + 4.5i nearly perpendicular to the bc plane and 0.78 + 6.6i along b."]}, "run_times": {"this_property": ["r²SCAN single point with independent-particle optics (4 atoms, 1,120 k-points, 560-point k-mesh for the optics, 63 bands, k·p interpolation between the k-points): 2.0 min on 4 vCPUs (AMD EPYC)."]}}